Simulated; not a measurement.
{"formula": "Pb(OH)I", "space_group": "Pnma", "property": "Seebeck coefficient against doping and temperature", "of": {"carriers": "electrons"}, "method": {"name": "Boltzmann equation at a constant relaxation time, on r²SCAN's bands with spin–orbit coupling", "program": "The DFT code and BoltzTraP2 26.3.1", "known_error": "In our only tests with gaps over 1 eV in r²SCAN, on three oxides and TiCoSb, whose gaps reach 2.2 eV, it fell short of all 14 measured coefficients, typically by a third. Our checks add no k-points between the lines that a note describes, so a value can occasionally be off by several times what they show, above all where many bands cross near an edge, as in a supercell."}, "notes": ["Each mass is that of one parabolic band with as many electrons and the same conductivity or Seebeck coefficient.", "The values without an axis are for grains of all orientations side by side.", "While one sign of carrier conducts, the coefficient depends on how the relaxation time changes with energy, and not on its length. The second set of values has scattering in proportion to the density of states, which in doped crystals missed measurements by more, nearly always falling short, and sometimes had the wrong sign.", "The highest power factor is sought among the dopings of 10¹⁷ to 10²¹ per cm³ that give the coefficient the carriers' own sign, and leave the Fermi level within 0.5 eV of the gap.", "Doping only moves the Fermi level in the static crystal's bands, which is crude at 10²¹ per cm³. Phonon drag and polarons are left out, and whether the crystal can be so doped or so heated isn't calculated.", "The remaining notes are on the crystal's structure and ground state.", "The gap in r²SCAN is typically 20 to 30% too narrow, by our tests.", "With spin–orbit coupling a gap in r²SCAN is usually too narrow, so it needn't be nearer the real one than the gap without."], "structure": {"cell": {"a": 7.913, "b": 4.233, "c": 10.558}, "sites": [["Pb", "4c", 0.1803, 0.25, 0.0794], ["O", "4c", 0.3858, 0.25, 0.4656], ["H", "4c", 0.3145, 0.25, 0.3911], ["I", "4c", 0.4483, 0.25, 0.819]], "relaxed_in": "r²SCAN", "starting_structure": "a calculated one from the Materials Project"}, "values": {"net_doping_per_cm3": [1e+18, 1e+19, 1e+20, 1e+21], "seebeck_coefficient_microvolt_per_K": {"300 K": [-584, -386, -202, -65], "600 K": [-681, -483, -288, -111], "900 K": [-727, -529, -332, -142]}, "seebeck_coefficient_with_scattering_by_density_of_states_microvolt_per_K": {"300 K": [-515, -318, -135, -14], "600 K": [-611, -413, -219, -57], "900 K": [-669, -471, -275, -97]}, "seebeck_coefficient_by_axis_microvolt_per_K": {"a": {"300 K": [-573, -376, -194, -48], "600 K": [-673, -475, -281, -111], "900 K": [-729, -531, -334, -152]}, "b": {"300 K": [-594, -397, -212, -69], "600 K": [-687, -489, -293, -108], "900 K": [-727, -529, -331, -138]}, "c": {"300 K": [-578, -381, -194, -68], "600 K": [-678, -480, -286, -114], "900 K": [-726, -528, -331, -142]}}, "conductivity_over_relaxation_time_1e18_per_ohm_m_s": {"300 K": [0.037, 0.36, 3.5, 25], "600 K": [0.027, 0.27, 2.6, 20], "900 K": [0.021, 0.21, 2.0, 17]}, "conductivity_over_relaxation_time_by_axis_1e18_per_ohm_m_s": {"a": {"300 K": [0.019, 0.19, 1.7, 11], "600 K": [0.013, 0.13, 1.2, 9.0], "900 K": [0.0097, 0.097, 0.95, 7.7]}, "b": {"300 K": [0.044, 0.44, 4.3, 35], "600 K": [0.036, 0.35, 3.5, 28], "900 K": [0.027, 0.27, 2.7, 22]}, "c": {"300 K": [0.046, 0.46, 4.4, 29], "600 K": [0.033, 0.33, 3.2, 24], "900 K": [0.025, 0.25, 2.4, 20]}}, "fermi_level_above_the_conduction_band_bottom_eV": {"300 K": [-0.11, -0.05, 0.02, 0.14], "600 K": [-0.29, -0.17, -0.04, 0.11], "900 K": [-0.49, -0.31, -0.13, 0.08]}, "conductivity_mass_in_electron_masses": {"300 K": [0.77, 0.77, 0.81, 1.1], "600 K": [1.0, 1.0, 1.1, 1.4], "900 K": [1.4, 1.4, 1.4, 1.7]}, "seebeck_mass_in_electron_masses": {"300 K": [2.0, 2.0, 2.1, 2.2], "600 K": [2.1, 2.1, 2.1, 2.0], "900 K": [2.0, 2.0, 2.0, 1.9]}, "highest_power_factor_over_relaxation_time_1e10_W_per_m_K2_s": {"300 K": 16, "600 K": 30, "900 K": 36}, "doping_at_that_power_factor_per_cm3": {"300 K": 3e+20, "600 K": 4e+20, "900 K": 6e+20}, "seebeck_coefficient_at_that_power_factor_microvolt_per_K": {"300 K": -135, "600 K": -172, "900 K": -185}, "gap_of_these_bands_eV": 2.63}, "ground_state": {"method": "r²SCAN", "program": "dft", "energy_above_hull_meV_per_atom": 0, "magnetic_order": "none"}, "notes_on_the_results": {"notes": ["The bands have a gap of 2.63 eV, against a gap of 3.24 eV without spin–orbit coupling.", "Within 0.3 eV of their bottom, the conduction bands have minima at a point near k = (0.31, 0.29, 0) (4 valleys) and at a point near k = (0.31, 0, 0) (2 valleys, 0.06 eV higher). Here k is in the reciprocal axes of the conventional cell. Valleys with a barrier of under 15 meV between them count as one. Where two bands cross, the interpolation can make the crossing look like a valley.", "The sums count the calculated bands' states within 1.2 eV of the band edges, with BoltzTraP2's limit on the Fermi function's argument (fd._FD_XMAX) set to 60. For the second set, our script finds the mean squared velocity at each energy in bins of 0.005 meV, on up to eight randomly shifted k-meshes.", "BoltzTraP2 interpolated the bands from 598 k-points that symmetry leaves distinct, and misses further points near the edges by about 1 meV. The crystal's lattice planes lie up to 10.6 Å apart, so each k-point near a band edge was put on a line of 12 across the zone, at right angles to those planes. As a check, the sums were repeated with lines of half as many, and with a Fourier series that is smoother from one line to the next, each time with other random shifts. That changes the given tables of Seebeck coefficients and conductivities by 1% or less, with a coefficient's size taken as at least 86 μV/K and at most 500."]}, "run_times": {"this_property": ["r²SCAN+SOC single point with band energies, 3 runs (16 atoms, 36 k-points): from 39 s (bands at 101 k-points) to 59 s (bands at 30 k-points) on 16 vCPUs, summing to 2.4 min.", "r²SCAN+SOC single point with band energies, 2 runs (16 atoms, 36 k-points): 2.0 min (bands at 164 k-points) and 2.4 min (bands at 165 k-points) on 16 vCPUs (Intel Xeon).", "BoltzTraP2, band interpolation and Boltzmann transport, 3 runs (16 atoms, 12 bands): from 12 s to 12 s (both of those: 598 irreducible k-points) on 4 vCPUs (AMD EPYC), summing to 36 s.", "BoltzTraP2, band interpolation and search for valleys (16 atoms, 12 bands, 275 irreducible k-points): 3 s on 4 vCPUs (AMD EPYC).", "Together these used 1.9 vCPU-hours."]}}